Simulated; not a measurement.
{"formula": "SrPd2In2", "space_group": "P4/nmm", "property": "optical response and colour of a metal", "method": {"name": "r²SCAN", "program": "dft", "known_error": "In our tests on 21 metals, its reflectance near 633 nm missed the measured one by 4 percentage points in the median, but by 19 to 28 in copper, TiN and AuAl₂, and in an earlier test by 38 in VN."}, "notes": ["The spectrum is that of independent particles, without local fields or spin–orbit coupling. The free electrons' damping isn't calculated, but taken as 0.1 eV. The transitions between bands are smeared by 0.1 eV, and their lifetimes, which would smooth peaks and dips, are left out.", "A reflectance is a flat surface's at normal incidence, and the colour is that of its mirror reflection in daylight. They and ε are means over polarisations. The film is free-standing and has that mean ε, and the sunlight is AM1.5G. The sphere is far smaller than the wavelength, and a value for a range is a mean over photon energy.", "The lowest plasmon is taken as the first energy at which ε₁ rises through zero with an ε₂ under 2, or under 5 if that zero is sharp. The strongest peak of energy loss can lie far higher. Over 8 eV ε₁ often grazes zero, so the plasmon can be many eV wide, and another zero could have counted. Its energy hasn't been tested against measurement."], "values": {"unscreened_plasma_energy_of_free_electrons_eV": 4.95, "least_unscreened_plasma_energy_over_polarisations_eV": 3.58, "polarisation_of_plasmon_and_onset": "across c", "lowest_plasmon_eV": 10.41, "interband_onset_eV": null, "reflectance_percent": {"450 nm": 49, "550 nm": 71, "633 nm": 73, "650 nm": 74}, "permittivity_at_633_nm": {"ε1": -12, "ε2": 9.6}, "interband_ε2": {"0.5 eV": 84, "0.75 eV": 56, "1 eV": 34, "1.25 eV": 24, "1.5 eV": 17, "2 eV": 9.0, "3 eV": 5.3, "5 eV": 4.6}, "plasmonic_quality_−ε1/ε2_at_633_nm": 1.3, "colour_CIELAB": {"L*": 87, "a*": -5, "b*": 17, "C*": 17}, "sunlight_absorbed_by_an_opaque_piece_percent": 28, "daylight_through_a_10_nm_film_percent": 44, "width_of_hyperbolic_range_eV": 0.0, "absorption_of_a_small_sphere_in_water_um2_per_um3": {"400 to 700 nm": 37, "700 to 1350 nm": 3.9}, "mean_interband_ε2_from_800_to_2500_nm": 40}, "structure": {"origin_choice": 2, "cell": {"a": 4.756, "c": 10.393}, "sites": [["Sr", "2c", 0.25, 0.25, 0.2371], ["Pd", "2a", 0.75, 0.25, 0], ["Pd", "2c", 0.25, 0.25, 0.6263], ["In", "2b", 0.75, 0.25, 0.5], ["In", "2c", 0.25, 0.25, 0.8808]], "relaxed_in": "r²SCAN", "starting_structure": "a calculated one from the Alexandria database"}, "ground_state": {"method": "r²SCAN", "program": "dft", "energy_above_hull_meV_per_atom": 23, "magnetic_order": "none"}, "notes_on_the_results": {"notes": ["The free electrons' plasma energy is 4.95 eV (5.5 across c and 3.6 along c). The plasmon is given for light polarised across c, where the crystal conducts best. That polarisation's ε₁ first rises through zero at 4.44 eV, but with an ε₂ of 4.3 that is too damped to count as a plasmon. With such a loss a zero counts only if its width is under a fifth of its energy, and this one's width is more than that energy. The lowest zero that is sharp, or has little loss, is the plasmon at 10.41 eV.", "For light polarised across c, the ε₂ of the transitions between bands is already over 1 at 0.3 eV, the lowest energy that is looked at, so no onset is given. A clear window, in which it stays under 1 just above the plasmon, is looked for only where the plasmon lies under 5 eV.", "At 633 nm, depending on the polarisation, it reflects 74% across c and 71% along c, a contrast of 3 points.", "The absorption of a small sphere of it in water has no strong, clear peak between 0.5 and 5 eV, but rises to 81 μm² per μm³ by 5 eV. The sphere's plasmon needs ε₁ near −3.5 and a small ε₂.", "From 6.73 eV to 7.61 eV, ε₁ is negative for one polarisation and positive for another, and that is the widest of several such stretches. But to count as hyperbolic it has to be larger in size than ε₂ in both, and no such range is 0.05 eV wide. Within that stretch it comes nearest at 6.96 eV, where ε is −0.20 + 3.2i across c and 0.29 + 2.7i along c."]}, "run_times": {"this_property": ["r²SCAN single point with independent-particle optics (10 atoms, 294 k-points, 147-point k-mesh for the optics, 172 bands, k·p interpolation between the k-points): 1.8 min on 4 vCPUs (AMD EPYC)."]}}